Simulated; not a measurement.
{"formula": "KAg3Cl4", "space_group": "I-42m", "property": "effective masses", "method": {"name": "r²SCAN+rVV10 without spin–orbit coupling or phonons, as the bare bands' conductivity masses, averaged over each edge's carriers at 300 K", "program": "The DFT code and BoltzTraP2 26.3.1"}, "notes": ["A carrier's mass is the harmonic mean over directions.", "The distance to the next band is the least at one k-point, among the states within 0.1 eV of the edge.", "Coordinates of k are in the reciprocal axes of the conventional cell.", "The remaining notes are on the crystal's structure and ground state.", "r²SCAN+rVV10 puts Cu's and Ag's filled d levels too high, so such a compound's gap is typically 1 to 2 eV too narrow, and can close."], "caution": "Some of these results are doubtful; see the notes after them.", "values": {"electron_mass_mₑ": 0.33, "electron_masses_by_direction_mₑ": {"in the ab plane": 0.28, "along c": 0.52}, "electron_density_of_states_mass_mₑ": 0.34, "effective_density_of_conduction_states_at_300_K_per_cm3": 5e+18, "conduction_bottom_at": "Γ", "distance_to_the_next_conduction_band_eV": 2.42, "hole_mass_mₑ": 1.1, "hole_masses_by_direction_mₑ": {"in the ab plane": 0.76, "along c": 8.3}, "hole_density_of_states_mass_mₑ": 1.6, "effective_density_of_valence_states_at_300_K_per_cm3": 5.1e+19, "valence_top_at": "zone-boundary point k = (0, 0, 1)", "distance_to_the_next_valence_band_eV": 0.67}, "structure": {"cell": {"a": 7.159, "c": 7.39}, "sites": [["K", "2a", 0, 0, 0], ["Ag", "2b", 0, 0, 0.5], ["Ag", "4d", 0, 0.5, 0.25], ["Cl", "8i", 0.22, 0.22, 0.3252]], "relaxed_in": "r²SCAN+rVV10", "starting_structure": "a calculated one from the Alexandria database"}, "ground_state": {"method": "r²SCAN+rVV10", "program": "dft", "energy_above_hull_meV_per_atom": 43, "magnetic_order": "none"}, "notes_on_the_results": {"notes": ["The gap of these bands, 1.30 eV, is well under HSE06's with spin–orbit coupling, 2.24, so a light band's mass is probably too light."], "on_the_method": {"known_error": "These bands' gap is far from HSE06's, which our tests don't cover, and a light band's mass can then be off by a factor of two or more."}}, "run_times": {"this_property": ["r²SCAN+rVV10 single point with band energies, 2 runs (8 atoms, 75 k-points): 11 s (bands at 36 k-points) and 18 s (bands at 60 k-points) on 4 vCPUs (Intel Xeon).", "r²SCAN+rVV10 single point with band energies, 4 runs (8 atoms, 75 k-points): from 14 s to 33 s (both of those: bands at 320 k-points) on 16 vCPUs, summing to 78 s.", "BoltzTraP2, band interpolation and Boltzmann transport (8 atoms, 2 bands, 383 irreducible k-points): 10 s on 4 vCPUs (Intel Xeon).", "Together these used 23 vCPU-minutes."]}}